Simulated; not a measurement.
{"property": "core-level binding energies and their shifts (XPS)", "surface": "α-cristobalite SiO₂(101) with 2.4 OSiMe₃ and 2.4 OH per nm²", "species": "EtOH (ethanol), adsorbed whole. No atom of it is within bonding distance of the surface. It donates 1 hydrogen bond and accepts 1 hydrogen bond.", "structure_from": "r²SCAN+rVV10 in our DFT code relaxed it, after a search with a learned potential. It's the lowest structure found in which the adsorbate stays whole, and its reactions, which may lead lower, weren't searched for. In that functional it lies at -0.81 eV from the clean slab and the free adsorbate.", "series": ["Core levels after adsorption of water and the alcohols, ROH, on α-cristobalite SiO₂(101) with 2.4 OSiMe₃ and 2.4 OH per nm², changing the group R", "Core levels after adsorption of ethyl compounds, EtX, on α-cristobalite SiO₂(101) with 2.4 OSiMe₃ and 2.4 OH per nm², changing the head group X", "Core levels after adsorption of EtOH on the metals, nitrides and oxides that meet in selective deposition, changing the surface", "Core levels after adsorption of EtOH on α-cristobalite SiO₂(101), changing how the surface is ended"], "slab": "The slab was cut from the bulk crystal, with two sheets of tetrahedra. Its lowest layers are held at the bulk's places, and their cut bonds are capped with H. Its top was annealed with the learned potential PET-MAD-S 1.6, and r²SCAN+rVV10 then chose among several forms. SiMe₃ took the place of H in half of the silanols. Here its cell has 65 O, 36 Si, 54 H and 14 C in all, on 1.63 nm², which makes 0.61 of the added species per nm². The groups are crowded, and this is one of several ways to place them.", "definition": "A binding energy is the energy that takes one electron out of that atom's core shell, with the other electrons relaxed and the nuclei held, as in the main line of an X-ray photoelectron spectrum (XPS). It counts from the clean face's vacuum level, with the substrate's own lines held where they are on the clean face, as spectra are aligned in practice. A measured spectrum counts from the sample's Fermi level, and so lies several eV lower, so it's the distances between the lines here, the substrate's included, that compare with one. A shift is this line less the other, so that a positive one is a higher binding energy. Its initial-state part is the change in the depth of the shell's Kohn–Sham level without a hole, and its final-state part is the rest, which is negative where the hole is better screened. Satellites, multiplets and vibrations are left out.", "method": "Plane-wave PAW DFT in VASP 6.6.1, in r²SCAN, HSE06 and PBEsol, all on that one structure, with a cutoff of 450 eV, real-space projectors, Gaussian smearing of 0.05 eV, the Γ point, and the Coulomb kernel cut off across the vacuum. The PAW files are O, Si_GW, H and C. Each energy is the difference of two self-consistent total energies, with and without the hole (ΔSCF). The hole is spherical and has no spin, and the rest of the core is frozen. The runs have no spin. The electron leaves the slab. Our own classical correction turns the thin slab, with a hole in every cell, into a thick solid with one hole. It treats the hole as a charge in a layered dielectric (after Komsa and Pasquarello, Phys. Rev. Lett. 110, 095505, 2013), whose permittivity is the slab's own answer to a field in r²SCAN. With a hole the bands' fillings are held, with few or no empty bands, so VASP's warnings of too few bands and of their order are expected. The energy is minimised until a step gains under 3 meV, or for at most 16 steps (twice, if those still gain over 30), in PBEsol from the ground state's orbitals, and then in each other functional from the last one's. That aims at the state which grows out of the ground state, though where the hole pulls an empty level down, electrons can drift into it. Charges are Bader's, from critic2, and count the hole's own. They're only a rough guide to a shift, since a hole makes its atom's basin swell, and the border between two atoms of one element moves easily. So a species' gain of Bader electrons overstates what the hole draws from the slab, most of all where its atom is bonded to the surface. A bond here is a distance within about 0.4 Å of the sum of two covalent radii.", "scale": "The calculation gives only differences, so each functional is made to match one measured line of each element, which no shift depends on: O 1s at 539.9 eV in H2O gas (as given by Ozaki et al., 2016); C 1s at 290.84 eV in CH4 gas (as given by Wang and Chong, 2025); Si 2p3/2 at 107.1 eV in SiH4 gas (our estimate from the 107.3 eV that Ozaki et al., 2016 give for Si 2p, which we take for the doublet's centre).", "known_errors": "Our lab check was on OH, water and small molecules on oxides, half of them on TiO₂. r²SCAN missed 14 measured shifts between two lines of one element in one sample by 0.30 eV on average, or 11% of their mean size (HSE06 by 0.31 eV and PBEsol by 0.29 eV), and by 1.1 at most, and had the right sign in 14 of the 14 of 0.2 eV or more. It missed 4 distances between lines of unlike elements by 0.34 eV on average, or 0.16% (HSE06 by 0.26 eV and PBEsol by 0.53 eV), and by 0.5 at most. That met our own marks. It had no case like this one, with such a species on this sort of substrate, so these values' errors may be larger. On the molecules by which we chose the PAW files, r²SCAN's shifts differed on average from those of all-electron PySCF, whose whole core relaxes, by 0.03 eV for O (2%; 8 molecules; 0.05 eV in the final-state part alone), 0.05 eV for C (1%; 10 molecules; 0.03 eV in the final-state part alone) and 0.18 eV for Si (7%; 6 molecules; 0.11 eV in the final-state part alone). In tests on a few insulators and semiconductors, a line moved by 0.03 eV on average and 0.16 at most with the holes twice as far apart, at the same coverage (21 holes, in PBEsol); by 0.03 eV on average and 0.10 at most with a thicker slab (9 holes, in PBEsol); by 0.01 eV on average and 0.08 at most with a finer k-mesh (15 holes, in PBEsol); by 0.03 eV on average and 0.13 at most with a cutoff of 600 eV and exact projectors (9 holes, in r²SCAN). Between our thin slabs of one compound, the distance of the substrate's own lines from each other varies by up to about 0.4 eV (0.7 in SrTiO₃). No shift of a surface species from a free molecule was checked against measurements, and such a one also has the error of the face's vacuum level. The lines are for this coverage, and include the field of the species in the other cells. In three PBEsol tests outside metals, a quarter of the coverage moved a line by 0.14 to 0.37 eV, or 14 to 27% of the species' change to the vacuum level. A line also depends on its structure: bonds 0.02 Å shorter moved one molecule's Hf 4f by 0.22 eV.", "substrate": {"about": "Its own lines are of a hole on one atom near the clean slab's middle, which is only 7 Å under its outermost atoms, moved by their initial-state shifts to the mean of that element's atoms there.", "binding_energy_eV": {"Si 2p3/2": {"r²SCAN": 107.84, "HSE06": 107.87, "PBEsol": 107.58}, "O 1s": {"r²SCAN": 537.27, "HSE06": 537.23, "PBEsol": 537.22}}, "electronic_permittivity_in_the_slab's_middle_in_r²SCAN": 2.2, "change_of_the_vacuum_level_from_the_clean_face's_in_r²SCAN_eV": -0.08}, "lines": [{"line": "O 1s", "atom": "O1", "which_is": "O in EtOH (which has no bond to the surface), bonded to H and C", "atoms_like_it_with_itself": 1, "bond_lengths_ang": {"H": [0.97], "C": [1.44]}, "hydrogen_bonds": ["accepted from O, 1.70 Å from the H", "donated to O, 1.98 Å from the H"], "height_over_the_clean_face's_outermost_heavy_atom_ang": -1.9, "binding_energy_eV": {"r²SCAN": 537.55, "HSE06": 537.52, "PBEsol": 537.57}, "shifts": [{"from": "the substrate's own line", "eV": {"r²SCAN": 0.28, "HSE06": 0.3, "PBEsol": 0.34}, "initial-state_part_in_r²SCAN_eV": 0.07, "final-state_part_in_r²SCAN_eV": 0.21}, {"from": "free EtOH's O bonded to H and C", "eV": {"r²SCAN": -1.22, "HSE06": -1.24, "PBEsol": -1.26}, "initial-state_part_in_r²SCAN_eV": 0.2, "final-state_part_in_r²SCAN_eV": -1.42}], "in_r²SCAN": {"bader_charge_without_and_with_the_hole_e": [-1.23, -0.74], "species'_gain_of_bader_electrons_with_the_hole": 0.13, "correction_for_the_hole's_images_already_included_eV": 2.15}}, {"line": "C 1s", "atom": "C2", "which_is": "C in EtOH (which has no bond to the surface), bonded to 2 H, O and C", "atoms_like_it_with_itself": 1, "bond_lengths_ang": {"H": [1.1, 1.1], "O": [1.44], "C": [1.51]}, "height_over_the_clean_face's_outermost_heavy_atom_ang": -1.2, "binding_energy_eV": {"r²SCAN": 291.24, "HSE06": 291.27, "PBEsol": 291.19}, "shifts": [{"from": "free EtOH's C bonded to 2 H, O and C", "eV": {"r²SCAN": -1.1, "HSE06": -1.11, "PBEsol": -1.17}, "initial-state_part_in_r²SCAN_eV": 0.0, "final-state_part_in_r²SCAN_eV": -1.1}], "in_r²SCAN": {"bader_charge_without_and_with_the_hole_e": [0.52, -0.57], "species'_gain_of_bader_electrons_with_the_hole": 0.09, "correction_for_the_hole's_images_already_included_eV": 2.19}}, {"line": "C 1s", "atom": "C3", "which_is": "C in EtOH (which has no bond to the surface), bonded to 3 H and C", "atoms_like_it_with_itself": 1, "bond_lengths_ang": {"H": [1.09, 1.09, 1.09], "C": [1.51]}, "height_over_the_clean_face's_outermost_heavy_atom_ang": 0.1, "binding_energy_eV": {"r²SCAN": 289.84, "HSE06": 289.84, "PBEsol": 289.81}, "shifts": [{"from": "free EtOH's C bonded to 3 H and C", "eV": {"r²SCAN": -0.9, "HSE06": -0.9, "PBEsol": -0.96}, "initial-state_part_in_r²SCAN_eV": 0.08, "final-state_part_in_r²SCAN_eV": -0.98}], "in_r²SCAN": {"bader_charge_without_and_with_the_hole_e": [0.05, -1.09], "species'_gain_of_bader_electrons_with_the_hole": 0.07, "correction_for_the_hole's_images_already_included_eV": 2.27}}], "agreement_of_the_functionals": {"shifts_whose_sign_they_agree_on": 4, "shifts_whose_sign_they_disagree_on": 0, "their_mean_span": "0.06 eV, or 7% of the shifts' mean size"}, "clean_face's_top_atoms'_binding_energies_in_r²SCAN_eV": ["C bonded to 3 H and Si, 0.0 Å deep: 289.00", "O bonded to H and Si, 3.3 Å deep: 537.76", "O bonded to 2 Si, 2.7 Å deep: 536.72", "C bonded to 3 H and Si, 0.8 Å deep: 288.84", "C bonded to 3 H and Si, 1.9 Å deep: 288.60"], "structure": {"about": "In Å, with z along the outward normal. The atoms with lines are numbered, and the rest of the species and the slab's nearest atoms follow.", "cell_ang": [[12.857, 0.0, 0.0], [-2.052, 12.692, 0.0], [0.0, 0.0, 23.0]], "atoms": ["O1 0.00 0.00 0.00", "C2 -0.94 -0.80 0.73", "C3 -0.25 -1.28 1.99", "H -0.01 -0.44 2.64", "H 0.67 -1.80 1.74", "H -0.89 -1.97 2.55", "H -1.26 -1.65 0.11", "H -1.82 -0.20 0.97", "H -0.50 0.62 -0.55", "H 1.11 -0.90 -0.91", "O -1.97 1.66 -1.39", "H -0.81 2.24 1.08", "H -2.96 -2.84 1.82", "H -0.42 -3.75 0.91", "H 1.86 0.82 1.76", "O -1.19 -0.27 -2.86", "O 1.76 -1.52 -1.31", "H -2.25 2.56 -1.20", "O 1.66 2.34 -0.82", "H -1.47 -4.37 -0.37", "Si -1.99 1.12 -2.93", "O -2.21 -2.67 -2.37", "C -0.46 -4.41 0.04", "H 0.23 -4.00 -0.70", "H -2.39 -4.51 1.95", "H -4.82 -0.76 1.05", "C -0.32 3.22 1.05", "C -3.28 -3.87 1.95", "H -4.68 0.68 0.04", "H 1.82 2.12 2.96", "C 2.19 1.84 1.97", "H 3.76 -0.58 1.65", "Si 1.50 3.00 0.69"]}, "run_times": ["the ground state of a slab in VASP, in PBEsol and then r²SCAN and then HSE06, with its answer to a field (169 atoms): 1,527 s on 16 vCPUs (AMD EPYC).", "a core hole of a slab in VASP, in PBEsol and then r²SCAN and then HSE06, 3 runs (169 atoms): 950 to 1,080 s each on 16 vCPUs (AMD EPYC, Intel Xeon)."]}